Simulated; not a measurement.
{"formula": "W3Te2Se4", "space_group": "P-6m2", "property": "point defect", "of": {"defect": "Te on W's site", "site": ["W", "1a", 0, 0, 0]}, "method": {"name": "r²SCAN+rVV10 supercell at one k-point, searched from several starting structures in PBEsol, corrected for its size, and set against HSE06's band edges", "program": "VASP 6.6.1, with our DFT code for the band edges and the permittivity, and pydefect 0.10.1 for the correction"}, "notes": ["Charges from +2 to −2 were calculated, in a supercell of 81 atoms whose images lie 10.1 Å apart. There, at one mean-value k-point, away from Γ, VASP relaxed 25 defect structures with PBEsol, and then, with r²SCAN+rVV10, the best at each charge that the defect held. A relaxation stops, often at its first step in the second functional, once it is predicted to gain under 4 meV more in the first or 8 meV in the second, and that gain is counted. One that runs out of steps may have up to 50 meV left. The size correction (after Kumagai and Oba) uses a static permittivity of 6.0 to 16.1 by axis. Of two sites it is on the one that is lowest at a charge of +2, by 0.49 eV in PBEsol. Its other charges were started only there, and on another site its levels may differ.", "Each charge's spin was chosen at a k-point that splits degenerate levels, and in PBEsol unless another came close there, so a higher one may be the true one. Only the nearest neighbours are listed, so longer bonds may be left out.", "The remaining notes are on the crystal's structure and ground state.", "Without spin–orbit coupling, a narrow gap in r²SCAN+rVV10 of a compound of Sb, Te, Hg or Tl can be too wide as well as too narrow.", "With spin–orbit coupling a gap in r²SCAN+rVV10 is usually too narrow, so it needn't be nearer the real one than the gap without."], "caution": "Some of these results are doubtful; see the notes after them.", "structure": {"cell": {"a": 3.373, "c": 20.91}, "sites": [["W", "1a", 0, 0, 0], ["W", "2h", "1/3", "2/3", 0.3295], ["Te", "2h", "1/3", "2/3", 0.0893], ["Se", "2g", 0, 0, 0.251], ["Se", "2g", 0, 0, 0.4079]], "relaxed_in": "r²SCAN+rVV10", "starting_structure": "a calculated one from the Alexandria database"}, "values": {"host_band_gap_eV": 1.09, "stable_charges": [2, 1, 0, -1], "further_charges_may_be_stable": true, "transition_levels": [{"charges": "+2/+1", "above_valence_band_eV": 0.2, "below_conduction_band_eV": 0.89}, {"charges": "+1/0", "above_valence_band_eV": 0.46, "below_conduction_band_eV": 0.63}, {"charges": "0/-1", "above_valence_band_eV": 0.84, "below_conduction_band_eV": 0.25}], "formation_energy_with_fermi_level_at_valence_band_top_eV": {"+2": 3.33, "+1": 3.53, "0": 3.99, "-1": 4.83}, "formation_energy_with_fermi_level_in_mid_gap_eV": 3.99, "growth_for_these_energies": {"favours_the_defect": "most", "chemical_potentials_from_elements_at_0_K_eV": {"Te": 0.0, "W": -0.34}, "in_equilibrium_with": ["the phases into which the crystal would decompose, in its place", "elemental Te", "solid WTe₂ from the Materials Project"]}, "opposite_growth": {"chemical_potentials_from_elements_at_0_K_eV": {"Te": -0.17, "W": 0.0}, "in_equilibrium_with": ["the phases into which the crystal would decompose, in its place", "elemental W", "solid WTe₂ from the Materials Project"], "adds_to_formation_energy_eV": 0.52}, "unpaired_electrons": {"+2": null, "+1": null, "0": null, "-1": 1}, "capture_of_a_carrier": {"charge_before": 1, "captures": "electron", "zero_phonon_line_eV": 0.63, "relaxation_energy_eV": 0.07, "mean_phonon_energy_meV": null, "huang_rhys_factor": null, "classical_barrier_to_nonradiative_capture_eV": null, "emission_peak_if_radiative_eV": 0.56, "emission_width_at_300_K_eV": 0.14}}, "ground_state": {"method": "r²SCAN+rVV10", "program": "our DFT code", "energy_above_hull_meV_per_atom": 50, "magnetic_order": "none"}, "notes_on_the_results": {"notes": ["Aligned by the mean electrostatic potential, HSE06's valence-band top lies 0.15 eV below r²SCAN+rVV10's, and its conduction-band bottom 0.14 eV above r²SCAN+rVV10's, whose gap is 0.80 eV with the supercell's settings. These values leave out spin–orbit coupling, which narrows the ground state's gap by 0.24 eV. Unless it is said below, a deep level stays put while those edges move, so its depth changes by that edge's shift.", "At a charge of +2, it has 5 Te at 2.76 to 2.96 Å and 2 W at 2.92 Å, where W had 6 Te at 2.70 Å (of which 1 Te is now 3.51 Å away), and lies 0.7 Å off the site. At a charge of +1, with one unpaired electron and 72% of the atoms' spin on two Te and two W, it has 6 Te at 2.80 to 3.21 Å and 2 W at 2.94 to 3.00 Å, where W had 6 Te at 2.70 Å, and lies 0.6 Å off the site. At a charge of 0, it has 6 Te at 2.79 to 3.20 Å and 2 W at 2.98 to 3.03 Å, where W had 6 Te at 2.70 Å, and lies 0.5 Å off the site. At a charge of −1, with one unpaired electron and 51% of the atoms' spin on two W, it has 6 Te at 2.82 to 2.93 Å and 3 W at 3.32 to 3.43 Å, where W had 6 Te at 2.70 Å and 3 W at 3.37 Å.", "These energies put the crystal 50 meV per atom above its competing phases of other formulas, so it is taken as level with them, which narrows the chemical potentials' range or fixes them.", "At a charge of +1 the defect can capture an electron from the conduction-band bottom, which frees 0.63 eV. The atoms then move, by 2.6 amu^½ Å in mass-weighted distance, and give 0.07 eV to phonons, so the emission peaks at 0.56 eV. They relax too little within the cell for the phonons' energy to be told from noise, but by a classical estimate the band is 0.14 eV wide at half its height at 300 K. As it came, that energy is 16 meV, for a Huang–Rhys factor of 4.6, which is only for information. The two states' parabolas cross 1.1 eV up, which is the classical barrier to capture without light. Any error in HSE06's gap passes into these energies. With so little relaxation the barrier can't be told from noise either. In our tests in GaN, this method's emission peaks were 0.15 to 0.9 eV too low.", "The spin isn't settled, since with two unpaired electrons the charge of +2 lies only about 0.10 eV higher than with none; and with three unpaired electrons the charge of +1 lies only about 0.09 eV higher than with one; and with two unpaired electrons the charge of 0 lies only about 0.15 eV higher than with none. That near the valence-band top, and at so high a charge, (+2/+1) may not lie in the gap at all, given the error of the correction for the cell's size.", "These further numbers aren't settled. A state at a charge of −2 isn't counted, since a carrier is too loosely held for this method to be trusted on its energy. If it is counted, then by r²SCAN+rVV10's own states, at +2, +1, 0, −1 and −2, (−1/−2) lies 0.04 eV below the conduction-band bottom. A carrier in a wide orbital is counted from its band edge there, and moves with it from r²SCAN to HSE06. The energy of so spread an electron depends on the cell. At its one k-point, the perfect crystal's lowest empty level lies 0.35 eV above the conduction-band bottom.", "A separate search, for the crystal's doping limits, found this defect lower, with a formation energy at the valence-band top of 5.72 eV at a charge of −2, though perhaps on another site. So a stable charge or a level may be missing or wrong here."], "on_the_method": {"known_error": "This sort of defect wasn't checked systematically, but donors' levels deeper than 0.1 eV were 0.4 eV from measured ones on average, and anion vacancies' 0.6 eV; formation energies were 0.5 eV off for Schottky and Frenkel pairs, nearly all in halides, and a like calculation of neutral oxygen vacancies was 0.8 eV off."}}, "run_times": {"this_property": ["Our DFT code, r²SCAN single point, 2 runs (9 atoms): 12 s (98 k-points) and 16 s (242 k-points) on 4 vCPUs (AMD EPYC).", "Our DFT code, r²SCAN single point with band energies, 2 runs (9 atoms, 98 k-points): 12 s (bands at 6 k-points) and 16 s (bands at 39 k-points) on 4 vCPUs (AMD EPYC).", "Our DFT code, HSE06 single point with band energies (9 atoms, 128 k-points, bands at 3 k-points): 1.8 min on 16 vCPUs (AMD EPYC).", "Our DFT code, r²SCAN single point with band energies (9 atoms, 162 k-points, bands at 4 k-points): 12 s on 4 vCPUs (AMD EPYC).", "Our DFT code, r²SCAN DFPT Γ-point phonons, permittivity and Born charges with their ground state (9 atoms, 242 k-points, further k-points of its own for the field's response): 75 s on 16 vCPUs (AMD EPYC).", "pydefect, finite-size charge corrections, 26 runs: 2 to 4 s each on 4 vCPUs, summing to 79 s.", "Its runs, timed or not, include those on the perfect crystal, and any on an element, but not those behind its hull of competing phases."]}}